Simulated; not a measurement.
{"formula": "SiSeS", "space_group": "C2/m", "property": "point defect", "of": {"defect": "Mn on Si's site"}, "method": {"name": "HSE06 supercell at one k-point, with the atoms held where r²SCAN+rVV10 left them after a search in PBEsol, and corrected for its size", "program": "VASP 6.6.1, with our DFT code for the band gap and the permittivities, and pydefect 0.10.1 for the correction", "known_error": "Twelve levels of V to Ni in five semiconductors, none an oxide or halide, lay 0.2 eV too near the valence band on average and up to 0.75."}, "notes": ["Charges from +3 to −3 were calculated, in a supercell of 48 atoms whose images lie 11.4 Å apart. There, at one mean-value k-point, away from Γ, VASP relaxed 39 defect structures with PBEsol, and then, with r²SCAN+rVV10, the best at each charge that the defect held. A relaxation stops, often at its first step in the second functional, once it is predicted to gain under 4 meV more in the first or 8 meV in the second, and that gain is counted. One that runs out of steps may have up to 50 meV left. The size correction (after Kumagai and Oba) uses a static permittivity of 3.7 to 8.4 by axis.", "VASP then ran HSE06 on five of the defect's structures and on the perfect cell, with the atoms held. Those are the states that were stable in r²SCAN or might become so, with any other spin that lay lowest in PBEsol but that neither of the two could hold, and the hybrid hasn't tested any other charge. The valence-band top is the perfect cell's highest level, moved by r²SCAN's step from its k-point to the true top, and the gap of 3.1 eV is HSE06's by our DFT code.", "Where Mn has a partly filled d or f shell, its levels are less sure, since its structures and spins come from semilocal functionals, and a hybrid too can misplace such a shell.", "Only the nearest neighbours are listed, so longer bonds may be left out.", "The remaining notes are on the crystal's structure and ground state.", "The gap in r²SCAN+rVV10 is typically 20 to 30% too narrow, by our tests."], "caution": "Some of these results are doubtful; see the notes after them.", "structure": {"cell": {"a": 11.296, "b": 5.684, "c": 5.688, "beta": 120.38}, "sites": [["Si", "4g", 0, 0.2439, 0], ["Se", "4i", 0.3734, 0, 0.6543], ["S", "4i", 0.1137, 0, 0.9046]], "relaxed_in": "r²SCAN+rVV10", "starting_structure": "a calculated one from the Open Quantum Materials Database"}, "values": {"host_band_gap_eV": 3.14, "stable_charges": [0, -1, -2], "transition_levels": [{"charges": "0/-1", "above_valence_band_eV": 1.12, "below_conduction_band_eV": 2.02}, {"charges": "-1/-2", "above_valence_band_eV": 2.39, "below_conduction_band_eV": 0.75}]}, "ground_state": {"method": "r²SCAN+rVV10", "program": "our DFT code", "energy_above_hull_meV_per_atom": 15, "magnetic_order": "none"}, "notes_on_the_results": {"notes": ["As the Fermi level rises through the gap, the defect's charge goes from 0 to −1, then −2. (0/−1) lies 1.12 eV above the valence-band top and 2.02 eV below the conduction-band bottom. (−1/−2) lies 2.39 eV above the valence-band top and 0.75 eV below the conduction-band bottom. No positive state was found to be stable in the gap (though the crossing (+1/0) lies only 0.14 eV inside the valence band).", "Counting from the valence-band top, the study from r²SCAN+rVV10's energies, in the same gap, has (0/−1) at 1.44 eV; (−1/−2) at 2.62 eV.", "At a charge of 0, with three unpaired electrons and 85% of the atoms' spin on one Mn, it has 2 S at 2.20 Å and 2 Se at 2.34 Å, where Si had 2 S at 2.14 Å and 2 Se at 2.28 Å. At a charge of −1, with four unpaired electrons and 95% of the atoms' spin on one Mn, it has 2 S at 2.28 Å, 2 Se at 2.41 Å and 1 Si at 2.78 Å, where Si had 2 S at 2.14 Å, 2 Se at 2.28 Å and 1 Si at 2.77 Å. At a charge of −2, with five unpaired electrons and 97% of the atoms' spin on one Mn, it has 2 S at 2.39 Å, 2 Se at 2.52 Å and 2 Si at 2.76 to 2.87 Å, where Si had 2 S at 2.14 Å, 2 Se at 2.28 Å and 2 Si at 2.77 to 2.91 Å.", "In HSE06 some of the charge is in a band at a charge of −3, so that state is left out.", "HSE06 often makes so wide a gap too narrow, by a few tenths of an eV or, in the widest, by over 2 eV, so levels may lie further from one edge or both than is given, and one just inside the true gap may be missed."]}, "run_times": {"this_property": ["Our DFT code, r²SCAN single point, 2 runs (6 atoms): 7 s (60 k-points) and 10 s (245 k-points) on 4 vCPUs (AMD EPYC).", "Our DFT code, r²SCAN single point with band energies, 4 runs (6 atoms): from 6 s (60 k-points, bands at 15 k-points) to 10 s (60 k-points, bands at 118 k-points) on 4 vCPUs (AMD EPYC), summing to 30 s.", "Our DFT code, HSE06 single point with band energies, 2 runs (6 atoms, 60 k-points): 33 s (bands at 3 k-points) and 37 s (bands at 1 k-point) on 16 vCPUs (AMD EPYC).", "Our DFT code, r²SCAN DFPT Γ-point phonons, permittivity and Born charges with their ground state (6 atoms, 120 k-points, further k-points of its own for the field's response): 21 s on 16 vCPUs (AMD EPYC).", "pydefect, finite-size charge corrections, 45 runs: 2 to 3 s each on 4 vCPUs, summing to 1.7 min.", "Its runs, timed or not, include those on the perfect crystal, and the semilocal search for the defect's structures."]}}